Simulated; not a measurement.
{"formula": "EuTe", "space_group": "Fm-3m", "property": "a calculation that gave no result", "of": "the electronic and static permittivities, Born charges and optical vibrations at Γ", "method": {"name": "the dielectric response, starting from the crystal as relaxed in PBE0", "program": "our DFT code", "in_general": "Perturbation theory gives the electronic permittivity and, except in most magnets, the Born charges. Where it can't take the ground state's functional, another stands in. Harmonic vibrations give the ions' part. Against measurements, r²SCAN's electronic permittivity was typically 5% off (HSE06's 2%), at worst 31% high or 66% low, and the top frequency 3%. Across 120 crystals, r²SCAN's static permittivity was typically 4% off below 20, and 21% above. Our DFT code gives the electrons' response and force constants. A repeat uses VASP. Our own scripts take slopes where runs give only forces or Berry phases, impose symmetry and sum rules, find the modes, and apply Gonze and Lee's formulas."}, "notes": ["Its times may leave out other runs that it had begun."], "structure": {"cell": {"a": 6.634}, "sites": [["Eu", "4a", 0, 0, 0], ["Te", "4b", 0.5, 0.5, 0.5]], "relaxed_in": "PBE0", "starting_structure": "a measured one from the Crystallography Open Database"}, "notes_on_the_results": {"notes": ["The electrons, or their response, did not reach self-consistency."]}, "run_times": {"this_calculation": ["Our DFT code, PBE0 single point (4 atoms, 64 k-points, spin-polarised): 77 s on 16 vCPUs (AMD EPYC).", "Our DFT code, PBE0 DFPT permittivity and Born charges with their ground state, with its SCF unconverged, 2 runs (4 atoms, 64 k-points, spin-polarised): 9 to 20 s each on 32 vCPUs.", "Together these used 36 vCPU-minutes."]}}